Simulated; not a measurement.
{"formula": "Al16Si2B6O37", "space_group": "C2/m", "property": "refractive index and optical absorption", "method": {"name": "r²SCAN by independent particles, moved to HSE06's gap, without excitons, local fields, phonons or spin–orbit coupling", "program": "dft", "known_error": "In our tests on 54 crystals with direct gaps over 1.2 eV, it missed the refractive index measured below the gap by 3% on average, while Abbe numbers were about a quarter too high, and absorption near the edge was often only half the measured."}, "notes": ["The onsets share the error of HSE06's gap. In our tests on 19 crystals other than halides to which it gave over 6 eV, HSE06 missed the measured gap, mostly an edge of absorption, by 0.65 eV on average, and was usually too narrow.", "The remaining notes are on the crystal's structure and ground state.", "The gap in r²SCAN is typically 20 to 30% too narrow, by our tests."], "values": {"refractive_index_at_long_wavelengths": 1.6, "electronic_permittivity": 2.55, "refractive_index_at_589_nm": 1.61, "refractive_index_at_589_nm_by_polarisation": {"at 8° from a": 1.6, "nearly perpendicular to the ab plane": 1.61, "along b": 1.62}, "birefringence_at_long_wavelengths": 0.018, "birefringence_at_589_nm": 0.019, "abbe_number": 89, "onset_of_direct_absorption_at_1_per_μm_eV": 7.65, "onset_above_band_gap_eV": 1.35, "onset_of_direct_absorption_at_10_per_μm_eV": 8.88, "direct_absorption_at_589_nm_per_μm": 0, "efficiency_of_an_ideal_solar_cell_0.5_μm_thick_by_direct_absorption_percent": 0.0}, "structure": {"cell": {"a": 14.766, "b": 5.571, "c": 15.081, "beta": 92.12}, "sites": [["Al", "4e", 0.25, 0.25, 0], ["Al", "4f", 0.25, 0.25, 0.5], ["Al", "4i", 0.0709, 0, 0.5676], ["Al", "4i", 0.1773, 0, 0.8419], ["Al", "4i", 0.3103, 0, 0.6575], ["Al", "4i", 0.3683, 0, 0.8372], ["Al", "8j", 0.0038, 0.246, 0.7421], ["Si", "4i", 0.0746, 0, 0.0809], ["B", "4i", 0.1216, 0, 0.3821], ["B", "4i", 0.3647, 0, 0.1365], ["B", "4i", 0.3973, 0, 0.3982], ["O", "2a", 0, 0, 0], ["O", "4i", 0.0555, 0, 0.4504], ["O", "4i", 0.0703, 0, 0.298], ["O", "4i", 0.0753, 0, 0.7818], ["O", "4i", 0.1763, 0, 0.0422], ["O", "4i", 0.1975, 0, 0.5619], ["O", "4i", 0.2652, 0, 0.7667], ["O", "4i", 0.2958, 0, 0.9335], ["O", "4i", 0.3318, 0, 0.4593], ["O", "4i", 0.4236, 0, 0.2073], ["O", "4i", 0.4236, 0, 0.722], ["O", "8j", 0.0642, 0.239, 0.141], ["O", "8j", 0.0673, 0.2847, 0.6328], ["O", "8j", 0.1674, 0.2878, 0.8998], ["O", "8j", 0.1796, 0.2154, 0.3936]], "relaxed_in": "r²SCAN", "starting_structure": "a calculated one from the Open Quantum Materials Database"}, "ground_state": {"method": "r²SCAN", "program": "dft", "energy_above_hull_meV_per_atom": 0, "magnetic_order": "none"}, "notes_on_the_results": {"notes": ["Every transition is moved up by 1.20 eV, which makes the least direct gap 6.32 eV, as in HSE06. That is also its band gap, to within 0.02 eV.", "The transition across r²SCAN's least direct gap, at Γ, is forbidden or nearly so: its Kane energy 2|p|²/m is under 0.01 eV. The first transition at that point whose mean Kane energy is 1 eV or more lies 1.38 eV higher.", "Direct absorption that is under 1 per μm, but can still matter in a thick piece, begins at the least direct gap of 6.32 eV.", "Some polarisation reaches 1 per μm at 7.29 eV, and at 7.78 eV all of them do, a spread of 0.49 eV. The first polarisation lies at 42° from a and the last along b, 90° apart. In between, the strongest absorption falls back to 1.1 per μm, at 7.60 eV."]}, "run_times": {"this_property": ["HSE06 single point with band energies (61 atoms, 12 k-points, bands at 3 k-points): 50 s on 16 vCPUs (AMD EPYC).", "r²SCAN single point with independent-particle optics (61 atoms, 30 k-points, 297 bands, k·p interpolation between the k-points): 54 s on 16 vCPUs (AMD EPYC).", "r²SCAN single point with independent-particle optics (61 atoms, 30 k-points, 1 k-point for the optics, 100 empty bands): 26 s on 16 vCPUs (AMD EPYC).", "Together these used 35 vCPU-minutes."]}}